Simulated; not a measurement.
{"formula": "Y4Ir2Cu", "space_group": "R-3m", "property": "Bader charges", "method": {"name": "r²SCAN, with Bader's analysis of the density", "program": "our DFT code", "known_error": "In our tests on over 100 crystals, our DFT code's and VASP's mean charges of an element differed by 0.01 e in the median, and by about 0.3 e at most, in perchlorates, where our DFT code's match a calculation with all the electrons."}, "notes": ["A Bader charge is not an oxidation state: in a salt it's usually smaller, and in an alloy it also counts how the atoms share the space.", "Our own script averages the atoms' charges, and gives any maximum of the density on a bond between two like atoms of a non-metal or metalloid to those atoms.", "Electrons between the atoms, as in an electride, count as an atom's unless the density has a maximum there.", "The values leave out spin–orbit coupling."], "structure": {"cell": {"a": 4.832, "c": 23.518}, "sites": [["Y", "6c", 0, 0, 0.1267], ["Y", "6c", 0, 0, 0.377], ["Ir", "6c", 0, 0, 0.2511], ["Cu", "3a", 0, 0, 0]], "relaxed_in": "r²SCAN", "starting_structure": "a calculated one from the Alexandria database"}, "values": {"mean_charges_e": {"Y": 1.56, "Ir": -2.64, "Cu": -0.96}, "mean_basin_volumes_Å3": {"Y": 16.4, "Ir": 36.4, "Cu": 20.2}}, "ground_state": {"method": "r²SCAN", "program": "our DFT code", "energy_above_hull_meV_per_atom": 17, "magnetic_order": "none"}, "run_times": {"this_property": ["Our DFT code, r²SCAN single point with Bader charges (7 atoms, 500 k-points): 18 s on 4 vCPUs (AMD EPYC)."]}}